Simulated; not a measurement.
{"formula": "Ba4AsPI2", "space_group": "P2/m", "property": "relaxed structure and formation energy", "method": {"name": "r²SCAN+rVV10", "program": "dft"}, "notes": ["A learned potential took the relaxation's first steps, and DFT finished it. No distortion of lower symmetry was looked for, except any that an order of spins or orbitals brings, so the crystal may be unstable against one.", "The values with spin–orbit coupling rest on a further run, with no atom moved. All the others leave it out.", "The hull is built from a list of measured and predicted phases of these elements, in the same method. Most of those were relaxed by a learned potential and then loosely by DFT, which in a few left the potential's cell as it was.", "A label such as Ba1 counts that element's sites, in the structure's order.", "Our list of phases has no other structure of this formula, so none was compared.", "The gap in r²SCAN+rVV10 is typically 20 to 30% too narrow, by our tests."], "structure": {"cell": {"a": 8.261, "b": 4.769, "c": 8.686, "beta": 108.48}, "sites": [["Ba", "2m", 0.2691, 0, 0.7976], ["Ba", "2n", 0.2381, 0.5, 0.2039], ["As", "1a", 0, 0, 0], ["P", "1e", 0.5, 0.5, 0], ["I", "1f", 0, 0.5, 0.5], ["I", "1g", 0.5, 0, 0.5]], "relaxed_in": "r²SCAN+rVV10", "before_relaxation": {"source": "a calculated one from the Alexandria database", "space_group": "P2/m", "cell": {"a": 8.353, "b": 4.809, "c": 8.861, "beta": 108.24}, "sites": [["Ba", "2m", 0.2711, 0, 0.8004], ["Ba", "2n", 0.2385, 0.5, 0.202], ["As", "1a", 0, 0, 0], ["P", "1e", 0.5, 0.5, 0], ["I", "1f", 0, 0.5, 0.5], ["I", "1g", 0.5, 0, 0.5]]}}, "values": {"formation_energy_eV_per_atom": -1.733, "energy_above_hull_meV_per_atom": 1, "cohesive_energy_eV_per_atom": 4.03, "band_gap_eV": 1.39, "gap_is_direct": true, "least_direct_gap_eV": 1.39, "density_g_per_cm3": 4.65, "volume_Å3_per_atom": 40.57, "magnetic_order": "none", "formation_energy_with_spin_orbit_eV_per_atom": -1.727, "band_gap_with_spin_orbit_eV": 1.35, "least_direct_gap_with_spin_orbit_eV": 1.35, "dimensions_of_bonding": 3, "is_polar": false, "nearest_neighbours_Å": {"Ba–P": 3.2, "Ba–As": 3.24, "Ba–I": 3.67}, "neighbours": {"Ba1": "2 P at 3.21 Å, 1 As at 3.24 Å and 3 I (1 at 3.67 and 2 at 3.70 Å) [BaP₂AsI₃ octahedron, angles 80 to 96°]", "Ba2": "1 P at 3.20 Å, 2 As at 3.24 Å and 3 I (2 at 3.67 and 1 at 3.70 Å) [BaPAs₂I₃ octahedron, angles 81 to 96°]", "As": "6 Ba at 3.24 Å", "P": "6 Ba (2 at 3.20 and 4 at 3.21 Å)", "I1": "6 Ba at 3.70 Å", "I2": "6 Ba at 3.67 Å"}, "lowest_mixture_of_other_formulas": [{"formula": "Ba2AsI", "space_group": "R-3m", "share_of_atoms": 0.5, "formation_energy_eV_per_atom": -1.756, "structure_is_by_analogy": true}, {"formula": "Ba2PI", "space_group": "R-3m", "share_of_atoms": 0.5, "formation_energy_eV_per_atom": -1.711, "structure_is_by_analogy": true}], "energy_above_that_mixture_meV_per_atom": 1}, "notes_on_the_results": {"notes": ["Through its 1 As, 2 P and 3 I, Ba1 shares edges with 12 Ba, and corners with 6 Ba (Ba–P/As/I–Ba 180°). Through its 2 As, 1 P and 3 I, Ba2 shares edges with 12 Ba, and corners with 6 Ba (Ba–P/As/I–Ba 180°).", "The formation energy is relative to bcc Ba, grey As, black P (measured enthalpies usually start from red P or else from white P, which lies higher) and solid I₂.", "No moments survive from a start with parallel spins.", "The band gap is direct, at Γ. The conduction bands are as low at the zone-boundary point k = (0.5, 0.5, −0.5), to within 0.01 eV. Here k is in the reciprocal axes of the conventional cell."], "on_the_method": {"known_error": "On compounds with a large volume per atom in our tests, it missed measured formation enthalpies by 0.06 eV per atom and volumes by 1.7% on average. Its competing phases and elements may have used any of our builds. Put on one zero, their energies agreed within 0.13 meV per atom in nine of ten, but about one magnetic run in fifty ended in another state."}}, "run_times": {"relaxation_and_ground_state": ["The learned potential PET-MAD, first guess at the structure, which DFT may not use (8 atoms): 17 s on 4 vCPUs (AMD EPYC).", "r²SCAN+rVV10 single point, 2 runs (8 atoms): 10 s (16 k-points) and 24 s (32 k-points, spin-polarised) on 4 vCPUs (Intel Xeon).", "r²SCAN+rVV10 relaxation (8 atoms, 32 k-points, 5 steps): 21 s on 4 vCPUs (Intel Xeon).", "r²SCAN+rVV10 relaxation (8 atoms, 120 k-points, 4 steps): 9 s on 16 vCPUs (AMD EPYC).", "r²SCAN+rVV10 single point with band energies (8 atoms, 32 k-points, bands at 88 k-points): 10 s on 16 vCPUs (Intel Xeon).", "r²SCAN+rVV10 single point with band energies (8 atoms, 32 k-points, bands at 20 k-points): 18 s on 4 vCPUs (Intel Xeon).", "r²SCAN+rVV10+SOC single point with band energies (8 atoms, 16 k-points, bands at 10 k-points): 12 s on 16 vCPUs (Intel Xeon).", "Together these used 14 vCPU-minutes."]}}